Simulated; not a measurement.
{"formula": "LaNiGa3", "space_group": "I-4m2", "property": "Bader charges", "method": {"name": "r²SCAN, with Bader's analysis of the density", "program": "our DFT code", "known_error": "In our tests on over 100 crystals, our DFT code's and VASP's mean charges of an element differed by 0.01 e in the median, and by about 0.3 e at most, in perchlorates, where our DFT code's match a calculation with all the electrons."}, "notes": ["Sites are numbered by element in the order of the structure's list, and are given only where an element's atoms differ by 0.05 e or more.", "A Bader charge is not an oxidation state: in a salt it's usually smaller, and in an alloy it also counts how the atoms share the space.", "Our own script averages the atoms' charges, and gives any maximum of the density on a bond between two like atoms of a non-metal or metalloid to those atoms.", "Electrons between the atoms, as in an electride, count as an atom's unless the density has a maximum there."], "structure": {"cell": {"a": 4.23, "c": 10.395}, "sites": [["La", "2a", 0, 0, 0], ["Ni", "2c", 0, 0.5, 0.25], ["Ga", "2d", 0, 0.5, 0.75], ["Ga", "4e", 0, 0, 0.3766]], "relaxed_in": "r²SCAN", "starting_structure": "a calculated one from the Materials Project"}, "values": {"mean_charges_e": {"La": 1.47, "Ni": -0.5, "Ga": -0.32}, "charges_of_unlike_sites_e": {"Ga1": -0.17, "Ga2": -0.4}, "mean_basin_volumes_Å3": {"La": 22.1, "Ni": 16.6, "Ga": 18.1}}, "ground_state": {"method": "r²SCAN", "program": "our DFT code", "energy_above_hull_meV_per_atom": 71, "magnetic_order": "none"}, "notes_on_the_results": {"notes": ["The remaining notes are on the crystal's structure and ground state.", "The crystal lies 71 meV per atom above another structure of this formula, one from OQMD in space group I4mm."]}, "run_times": {"this_property": ["Our DFT code, r²SCAN single point with Bader charges (5 atoms, 972 k-points): 22 s on 4 vCPUs (AMD EPYC)."]}}